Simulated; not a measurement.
{"title": "Selective deposition: a molecule's loss from a full layer of SiMe(NMe₂)₃ [tris(dimethylamino)(methyl)silane] on amorphous Al₂O₃ with 7.2 OH per nm², by heat", "notation": "A star marks what is bound to the surface. Where an atom or a bond is called the face's, it may be the layer's.", "scope": "Only a few sorts of loss were searched, and “the by-product” is whatever leaves the layer. The molecule's going back as it came isn't among them. A step that takes a proton of the face's was tried only for a molecule with one nearby. No other isomer of what leaves was searched.", "series": [{"series": "Selective deposition: a molecule's loss from a layer of SiMe(NMe₂)₃ [tris(dimethylamino)(methyl)silane] on each surface, by heat", "what_changes": "the surface"}, {"series": "Selective deposition: a molecule's loss from a layer of each inhibitor on amorphous Al₂O₃ with 7.2 OH per nm², by heat", "what_changes": "the inhibitor"}], "method": {"slab": "The slab was cut from a glass that the learned potential PET-MAD-S 1.6 quenched from the melt, and that r²SCAN+rVV10 relaxed to zero stress. Its lower part is held, and carries three split water molecules. That potential placed the water, and annealed the slab, and r²SCAN+rVV10 then chose among several forms. It carries a layer of SiC₅H₁₅N₂ from SiMe(NMe₂)₃, held by Si–O bonds, in place of some of the face's H (SiMe(NMe₂)₃ + H* → SiC₅H₁₅N₂* + C₂H₇N), with 2 in the cell, or 1.8 per nm². Learned potentials proposed that packing, and it's full by our own criterion. For each sort of loss up to three molecules were tried, from the half that the potential finds better held (or the nearest pairs, for a disulfide), and the easiest is given. A weaker one may go sooner, and the last ones later. For this record DFT relaxed all but the 52 held atoms of the slab's 155 (Al₃₆Si₂C₁₀H₄₂N₄O₆₁), in a periodic cell of 10.36 by 10.70 Å at 90° (1.11 nm²) that is 30 Å high.", "dft": "Plane-wave PAW DFT, with a cutoff of 540 eV (around which the plane waves fade out), the Γ point alone, Gaussian smearing of 0.01 eV and a dipole correction. Each gas is one molecule in a box, at the same cutoff. Structures were converged on r²SCAN+rVV10's own forces, to 0.03 eV/Å unless a doubt says otherwise, by our optimiser, in which a learned potential only chooses the next point. Each energy is then a single point with a search for lower electronic states, magnetic ones included. The values in HSE06-D3(BJ), optB88-vdW, rev-vdW-DF2 and ωB97M-V are such single points on r²SCAN+rVV10's structures, and not those methods' own minima or saddles.", "search_for_reactions": "The sorts of reaction were chosen by rule, from the molecule's groups and the face's sites. Each was searched with the potential PET-MAD (PET-MAD-S 1.6, learned from r²SCAN without spin), with D3(BJ) added, from many conformers at a few sites of each kind, by climbing from half-made bonds and by driving them. DFT followed the likeliest paths of the likeliest sorts, going by their tops and by how firmly their products are held. A product is its own path's, and a lower one may lie at another site. A saddle has a negative curvature in DFT, and was followed down on both sides. No barrier was searched for between the layer and a path's own start. A lower path, or another reaction altogether, may exist.", "warnings": "The optimiser's points go through the program's interface for dynamics, which can warn of a trajectory's energy whenever the search jumps to an unrelated structure. A real change of electronic state at a given structure shows against its single point, and is then listed as a doubt.", "states": "All of these are r²SCAN+rVV10's, unless a key names another method. An atom's number is its place in the cell, and a bonded neighbour is any atom within about 1.3 times the sum of the covalent radii, which at a saddle can be a mere contact. Energies count from the surface before the step, with any arriving gas far away. An imaginary wavenumber is from DFT's curvature along a direction that the optimiser's model gave, so its size is a lower limit. A slab's gap and edges are those of the whole thin slab at its k-points, surface states and underside included, so they aren't the material's own. Where a molecule has no bound empty level, its LUMO is a state of its box. The dipole is the whole cell's, and is positive where its positive end is on top. Lists of vibrations hold the other atoms still, and so can give a smaller imaginary one. Positions are those of the molecule and the atoms that hold it, with the vacuum along +z."}, "known_errors": ["This method's transition states missed our check against measurements: r²SCAN+rVV10 put 18 of 19, mostly of small molecules on silicon and metals, lower against the gas than experiments do, and was off by 0.38 eV on average (76% of their mean size, or 3.7 decades in a rate at 250 °C), and rev-vdW-DF2 by 0.30 eV (59%). A second check judged r²SCAN+rVV10's mean errors by pass marks that we fixed beforehand. Its measurements are mostly of small molecules, and its desorptions mostly of weakly bound ones, near 200 K. The 55 free-energy barriers to desorption from metals were 22% off, mostly too high, which passes, but is no better than guessing one value for all (rev-vdW-DF2 was 30% off, mostly too low, and misses). Without Au and Ag r²SCAN+rVV10's error is 32%, which would miss. The 31 on bare oxides and graphite were 18% off, which passes (rev-vdW-DF2 was 29% off, and misses). The 20 prefactors of desorption were 1.5 decades off, mostly too high, which only just passes, but is no better than guessing one value for all. The 16 free-energy barriers to a first reaction on metals were 26% off, mostly too low, which misses (rev-vdW-DF2 was 26% off, mostly too low, and misses). The 14 free-energy barriers to a layer's decomposition on metals were 51% off, mostly too high, which misses, and is no better than guessing one value for all (rev-vdW-DF2 was 50% off, and misses). The worst was four times too high, in a perfect layer that left its fragments no free site, and 3 more layers gave no value. The 10 chances that a precursor reacts at a collision were 4.2 decades off, too high in 8, which misses, and is no better than guessing one value for all (rev-vdW-DF2 was 4.0 decades off, too high in 8, and misses). About half of those references are our estimates from the dose that saturates a face, whereas the calculation is for its best site. The 12 chances that H₂ or CH₄ reacts at a collision with a metal were 1.6 decades off, too high in 12, which passes (rev-vdW-DF2 was 1.0 decades off, too high in 10, and passes). The 43 full layers' densities were 27% off, which misses. On metals the outcome was right for 42 of 43 molecules that react on heating, and 18 of 27 that leave whole, which misses. Another 5 of its slowest cases hadn't ended. No rate was checked for a precursor of Mo, Ru or Hf, on a native oxide, or for any precursor on a layer.", "Outside the rates, energies are electronic ones, extrapolated to no smearing, with no zero-point, thermal or entropy terms and no spin–orbit coupling. They hold for this slab and coverage, and the slab's size wasn't varied for this case.", "The layer is one small, perfect patch, and its neighbours' rearranging adds noise to every energy. A molecule beside a gap, a step or an earlier loss may go much sooner. One that has made further bonds to the face or to its neighbours, which this layer leaves out, may go much later.", "These are calculated steps on ideal slabs, and no forecast of whether or where a film grows, even where the methods agree. A rule that we built on such steps called 22 of 50 published cases of selective deposition rightly (44%), where always saying “no selectivity” gets 25.", "The Al₂O₃ slab isn't in its lowest form. The values here count from the slab as it was prepared, unless they say otherwise."], "doubts": ["This is one patch of 1.1 nm² of one glass, whose sites differ from each other and from other patches'."], "reactions": [{"sort": "leaving with a proton of the face's", "equation": "C₅H₁₅N₂OSi* + H* → C₅H₁₆N₂OSi", "reacting_bonds": {"where_the_path's_search_began": "with the proton of an OH bonded to two Al, for the first molecule that was tried", "bonds_to_form": ["H109–O108"], "bonds_to_break": ["O85–H109"], "bonds_free_to_break_or_stay": ["O108–Al73"]}, "outcome": "One saddle was found on the path.", "values": [{"quantity": "energy of the highest saddle, from the surface before it", "eV": {"r²SCAN+rVV10": 0.86, "HSE06-D3(BJ)": 0.87, "optB88-vdW": 0.82, "rev-vdW-DF2": 0.79, "ωB97M-V": 0.9}, "agreement": "The slab's 5 methods with dispersion agree on the sign, and span 0.11 eV, or 13% of r²SCAN+rVV10's value."}, {"quantity": "reaction energy with all the products on the surface, from the surface before it", "eV": {"r²SCAN+rVV10": 0.82, "HSE06-D3(BJ)": 0.83, "optB88-vdW": 0.76, "rev-vdW-DF2": 0.74, "ωB97M-V": 0.8}, "agreement": "The slab's 5 methods with dispersion agree on the sign, and span 0.09 eV, or 11% of r²SCAN+rVV10's value."}, {"quantity": "reaction energy with the by-product in the gas, from the surface before it", "eV": {"r²SCAN+rVV10": 1.99, "HSE06-D3(BJ)": 2.12, "optB88-vdW": 2.11, "rev-vdW-DF2": 1.76, "ωB97M-V": 2.04}, "agreement": "The slab's 5 methods with dispersion agree on the sign, and span 0.36 eV, or 18% of r²SCAN+rVV10's value."}, {"quantity": "desorption energy of the by-product, which includes the surface's relaxation afterwards, with no barrier searched for", "eV": {"r²SCAN+rVV10": 1.17, "HSE06-D3(BJ)": 1.29, "optB88-vdW": 1.36, "rev-vdW-DF2": 1.02, "ωB97M-V": 1.25}, "agreement": "The slab's 5 methods with dispersion agree on the sign, and span 0.34 eV, or 29% of r²SCAN+rVV10's value."}], "states": [{"state": "the path's start", "is": "a minimum", "energy_eV": 0.0, "lengths_Å": {"H109–O108": 2.31, "O85–H109": 1.03, "O108–Al73": 1.78}}, {"state": "the saddle", "is": "a saddle", "energy_eV": 0.86, "lengths_Å": {"H109–O108": 1.14, "O85–H109": 1.29, "O108–Al73": 1.94}, "angles_deg": {"O85–H109–O108": 139, "Al73–O108–H109": 73}, "imaginary_wavenumber_per_cm": 503, "bonded_neighbours_Å": {"Al73": "O85 1.84, O57 1.86, O82 1.87, O76 1.88, O108 1.94, H109 1.93", "O85": "Al83 1.76, Al73 1.84", "O108": "H109 1.14, Si133 1.66, Al73 1.94", "H109": "O108 1.14, Al73 1.93"}, "bader_charges_e": {"Al73": 2.6, "O85": -1.61, "O108": -1.58, "H109": 0.63}, "gap_eV": {"r²SCAN+rVV10": 3.21, "HSE06-D3(BJ)": 4.12}, "dipole_e_Å": 0.05, "other_bonds_since_the_reactants": "O74–Al83 parted"}, {"state": "the path's end", "is": "a minimum", "energy_eV": 0.82, "lengths_Å": {"H109–O108": 1.01, "O85–H109": 1.61, "O108–Al73": 2.04}, "bonded_neighbours_Å": {"Al73": "O85 1.78, O57 1.86, O82 1.88, O76 1.89, O108 2.04", "O85": "Al83 1.74, Al73 1.78", "O108": "H109 1.01, Si133 1.69, Al73 2.04", "H109": "O108 1.01"}, "bader_charges_e": {"Al73": 2.59, "O85": -1.66, "O108": -1.53, "H109": 0.63}, "gap_eV": {"r²SCAN+rVV10": 3.34, "HSE06-D3(BJ)": 4.26}, "dipole_e_Å": 0.17, "other_bonds_since_the_reactants": "O74–Al83 parted"}, {"state": "the surface after the step", "is": "a minimum", "bonded_neighbours_Å": {"Al73": "O85 1.71, O57 1.79, O82 1.86, O76 1.86", "O85": "Al73 1.71, Al83 1.75"}, "bader_charges_e": {"Al73": 2.58, "O85": -1.69}, "gap_eV": {"r²SCAN+rVV10": 3.12, "HSE06-D3(BJ)": 4.03}, "band_edges_from_the_vacuum_eV": {"r²SCAN+rVV10": {"highest_filled": -5.13, "lowest_empty": -2.02}, "HSE06-D3(BJ)": {"highest_filled": -5.83, "lowest_empty": -1.79}}, "dipole_e_Å": -0.13, "other_bonds_since_the_reactants": "O74–Al83 parted"}, {"state": "the leaving gas", "is": "a molecule of SiC₅H₁₆N₂O", "lengths_Å": {"H109–O108": 0.96}, "bonded_neighbours_Å": {"O108": "H109 0.96, Si133 1.65", "H109": "O108 0.96"}, "bader_charges_e": {"O108": -1.43, "H109": 0.58}, "homo_lumo_gap_eV": {"r²SCAN+rVV10": 4.8, "HSE06-D3(BJ)": 5.19}}], "vibrations_at_its_top": {"method": "r²SCAN+rVV10, harmonic, with imaginary wavenumbers written as negative", "moving_atoms": "C5H16AlN2O2Si", "zero_point_energy_less_the_reactants_eV": -0.12, "wavenumbers_per_cm": [3119, 3102, 3101, 3091, 3090, 3081, 3034, 3017, 2988, 2979, 2977, 2943, 2931, 2922, 2894, 1876, 1521, 1515, 1496, 1491, 1477, 1476, 1468, 1465, 1461, 1459, 1450, 1444, 1434, 1421, 1323, 1295, 1284, 1202, 1176, 1169, 1167, 1121, 1117, 1116, 1091, 1071, 1020, 989, 957, 882, 797, 783, 739, 721, 680, 603, 539, 430, 417, 405, 395, 378, 336, 328, 291, 287, 267, 245, 238, 217, 212, 210, 195, 169, 165, 117, 106, 92, 82, 71, 61, 41, 35, 31, -440]}, "positions_Å": {"the saddle": "O57 2.73 8.52 13.02; Al73 2.79 8.35 14.87; O76 3.48 6.59 14.89; O82 0.98 8.06 15.25; Al83 5.06 10.82 14.24; O85 3.72 9.93 14.96; O108 3.14 8.65 16.75; H109 3.62 9.51 16.18; Si133 2.81 9.17 18.29; C134 1.00 9.01 18.61; H135 0.37 9.71 18.06; H136 0.76 9.15 19.67; H137 0.68 8.00 18.34; C138 4.84 7.33 18.87; N139 3.77 8.19 19.32; C140 3.77 8.41 20.75; H141 4.77 6.34 19.36; H142 4.79 7.18 17.79; H143 5.83 7.75 19.11; H144 4.70 8.88 21.09; H145 3.66 7.46 21.29; H146 2.94 9.06 21.04; C147 4.71 11.15 18.45; N148 3.29 10.82 18.42; C149 2.51 11.88 17.80; H150 4.88 12.07 19.02; H151 5.11 11.31 17.43; H152 5.28 10.34 18.91; H153 2.63 12.82 18.35; H154 2.81 12.07 16.76; H155 1.44 11.64 17.81", "the surface after the step": "O57 2.77 8.55 12.91; Al73 2.83 8.38 14.69; O76 3.51 6.66 14.88; O82 1.11 8.11 15.32; Al83 4.95 10.75 14.40; O85 3.70 9.78 15.13"}}, {"sort": "loss of its tail with a proton of the face's", "equation": "C₅H₁₅N₂Si* + H* → CH₄ + C₄H₁₂N₂Si*", "reacting_bonds": {"where_the_path's_search_began": "with the proton of an OH bonded to two Al, for the first molecule that was tried", "bonds_to_form": ["H109–C134"], "bonds_to_break": ["Si133–C134", "O85–H109"], "pairs_that_the_search_drew_together": ["Si133–O85"]}, "outcome": "One saddle was found on the path.", "values": [{"quantity": "energy of the highest saddle, from the surface before it", "eV": {"r²SCAN+rVV10": 1.7, "HSE06-D3(BJ)": 1.78, "optB88-vdW": 1.63, "rev-vdW-DF2": 1.61, "ωB97M-V": 1.8}, "agreement": "The slab's 5 methods with dispersion agree on the sign, and span 0.19 eV, or 11% of r²SCAN+rVV10's value."}, {"quantity": "reaction energy with all the products on the surface, from the surface before it", "eV": {"r²SCAN+rVV10": -0.45, "HSE06-D3(BJ)": -0.4, "optB88-vdW": -0.42, "rev-vdW-DF2": -0.33, "ωB97M-V": -0.55}, "agreement": "The slab's 5 methods with dispersion agree on the sign, and span 0.22 eV, or 49% of r²SCAN+rVV10's value."}, {"quantity": "reaction energy with the by-product in the gas, from the surface before it", "eV": {"r²SCAN+rVV10": -0.21, "HSE06-D3(BJ)": -0.2, "optB88-vdW": -0.13, "rev-vdW-DF2": -0.15, "ωB97M-V": -0.27}, "agreement": "The slab's 5 methods with dispersion agree on the sign, and span 0.14 eV, or 67% of r²SCAN+rVV10's value."}, {"quantity": "desorption energy of the by-product, which includes the surface's relaxation afterwards, with no barrier searched for", "eV": {"r²SCAN+rVV10": 0.24, "HSE06-D3(BJ)": 0.21, "optB88-vdW": 0.29, "rev-vdW-DF2": 0.18, "ωB97M-V": 0.28}, "agreement": "The slab's 5 methods with dispersion agree on the sign, and span 0.11 eV, or 46% of r²SCAN+rVV10's value."}], "states": [{"state": "the saddle", "is": "a saddle", "energy_eV": 1.7, "lengths_Å": {"H109–C134": 1.26, "Si133–C134": 2.15, "O85–H109": 1.45, "Si133–O85": 2.98}, "angles_deg": {"Si133–C134–H109": 66, "O85–H109–C134": 163}, "imaginary_wavenumber_per_cm": 650, "bonded_neighbours_Å": {"O85": "Al83 1.76, Al73 1.82", "H109": "C134 1.26", "Si133": "O108 1.57, N148 1.69, N139 1.70, C134 2.15", "C134": "H137 1.09, H136 1.10, H135 1.10, H109 1.26, Si133 2.15"}, "bader_charges_e": {"O85": -1.61, "H109": 0.37, "Si133": 3.17, "C134": -0.59}, "gap_eV": {"r²SCAN+rVV10": 3.54, "HSE06-D3(BJ)": 4.47}, "dipole_e_Å": 0.33, "other_bonds_since_the_reactants": "O74–Al83 parted"}, {"state": "the path's end", "is": "a minimum", "energy_eV": -0.45, "lengths_Å": {"H109–C134": 1.09, "Si133–C134": 4.51, "O85–H109": 4.1, "Si133–O85": 1.73}, "bonded_neighbours_Å": {"O85": "Si133 1.73, Al83 1.82, Al73 2.03", "H109": "C134 1.09", "Si133": "O108 1.60, O85 1.73, N148 1.70, N139 1.70, Al73 2.63", "C134": "H137 1.09, H135 1.09, H109 1.09, H136 1.09"}, "bader_charges_e": {"O85": -1.72, "H109": 0.01, "Si133": 3.25, "C134": 0.0}, "gap_eV": {"r²SCAN+rVV10": 3.13, "HSE06-D3(BJ)": 4.02}, "dipole_e_Å": -0.11, "other_bonds_since_the_reactants": "Al73–Si133 formed"}, {"state": "the surface after the step", "is": "a minimum", "lengths_Å": {"Si133–O85": 1.72}, "bonded_neighbours_Å": {"O85": "Si133 1.72, Al83 1.82, Al73 2.03", "Si133": "O108 1.61, O85 1.72, N148 1.70, N139 1.70, Al73 2.64"}, "bader_charges_e": {"O85": -1.72, "Si133": 3.25}, "gap_eV": {"r²SCAN+rVV10": 3.09, "HSE06-D3(BJ)": 3.99}, "band_edges_from_the_vacuum_eV": {"r²SCAN+rVV10": {"highest_filled": -4.98, "lowest_empty": -1.89}, "HSE06-D3(BJ)": {"highest_filled": -5.65, "lowest_empty": -1.66}}, "dipole_e_Å": -0.09, "other_bonds_since_the_reactants": "Al73–Si133 formed"}]}], "rates": {"about": "Rates are by transition-state theory, from each named method's energies on r²SCAN+rVV10's structures, with a value for each temperature. The spread is the range of the methods' logarithms. rev-vdW-DF2 and optB88-vdW are close kin, so their agreement shows little. Gases are ideal, with their translation, rigid rotation, symmetry number and spin. Calculated vibrations are r²SCAN+rVV10's harmonic ones, of the whole molecule and of the surface's light atoms that it engages. A small imaginary one counts as real, and any under 50 cm⁻¹ is raised to that. Estimated vibrations come from a rule of ours, which turns a gas's rigid motions into soft vibrations and is fitted to calculated ones, so their prefactors are only typical ones. On 919 calculated states, most of them outside that fit, it misses the free energy's thermal part by 12% on average (about 13-fold in a rate at 280 °C), and by far more with bulky ligands, so it's shifted to match a like calculated state where there is one. Every site is taken to cover 0.2 nm², to match the calculated one, to ignore its neighbours and to trap each molecule that strikes it while it's empty. Desorption follows from that by detailed balance. “At once” marks a constant over kT/h, about 10¹³ s⁻¹, where this theory fails and no spread is given. A reaction's rate is how fast an unreacted site is converted for good, if that were its only reaction. A layer's group that leaves as a molecule counts as lost only once it's in the gas. Tunnelling, other conformers and a weakly bound molecule's free gliding are left out, so the spread isn't the whole error. These are single steps on an ideal face, and not rates of growth.", "celsius": [150, 250, 350, 450], "reactions": [{"equation": "C₅H₁₅N₂OSi* + H* → C₅H₁₆N₂OSi", "vibrations": "calculated", "over_its_transition_state": {"log10_prefactor_per_second_at_250_C": 14.1, "arrhenius_activation_energy_eV_at_250_C": {"r²SCAN+rVV10": 0.79, "rev-vdW-DF2": 0.71, "optB88-vdW": 0.74, "HSE06-D3(BJ)": 0.79, "ωB97M-V": 0.83}, "log10_rate_constant_per_second": {"r²SCAN+rVV10": [4.8, 6.6, 7.8, 8.7], "rev-vdW-DF2": [5.7, 7.3, 8.4, 9.2], "optB88-vdW": [5.3, 7.0, 8.1, 9.0], "HSE06-D3(BJ)": [4.7, 6.5, 7.7, 8.6], "ωB97M-V": [4.3, 6.2, 7.5, 8.4], "spread": [1.4, 1.1, 0.9, 0.8]}}, "log10_reverse_rate_constant_per_second": {"r²SCAN+rVV10": ["at once", "at once", "at once", 13.1], "rev-vdW-DF2": ["at once", "at once", 13.1, 13.0], "optB88-vdW": ["at once", 13.0, 13.0, 12.9], "HSE06-D3(BJ)": ["at once", "at once", "at once", 13.1], "ωB97M-V": [12.5, 12.6, 12.6, 12.6], "spread": [null, null, null, 0.5]}, "desorption_of_its_by_product": {"log10_prefactor_per_second_at_250_C": 18.5, "arrhenius_activation_energy_eV_at_250_C": {"r²SCAN+rVV10": 1.09, "rev-vdW-DF2": 0.93, "optB88-vdW": 1.27, "HSE06-D3(BJ)": 1.2, "ωB97M-V": 1.16}, "log10_rate_constant_per_second": {"r²SCAN+rVV10": [5.6, 8.1, 9.7, 10.9], "rev-vdW-DF2": [7.4, 9.6, 11.0, 12.0], "optB88-vdW": [3.4, 6.3, 8.2, 9.6], "HSE06-D3(BJ)": [4.2, 6.9, 8.8, 10.1], "ωB97M-V": [4.6, 7.3, 9.1, 10.4], "spread": [4.0, 3.3, 2.8, 2.4]}}, "log10_rate_per_site_per_second_if_it_were_the_only_reaction": {"r²SCAN+rVV10": [-3.0, 1.4, 4.4, 6.5], "rev-vdW-DF2": [-0.1, 3.7, 6.3, 8.1], "optB88-vdW": [-4.4, 0.3, 3.4, 5.6], "HSE06-D3(BJ)": [-4.5, 0.2, 3.3, 5.6], "ωB97M-V": [-3.6, 0.9, 4.0, 6.1], "spread": [4.4, 3.5, 3.0, 2.5]}}, {"equation": "C₅H₁₅N₂Si* + H* → CH₄ + C₄H₁₂N₂Si*", "vibrations": "estimated", "over_its_transition_state": {"log10_prefactor_per_second_at_250_C": 14.1, "log10_rate_constant_per_second": {"r²SCAN+rVV10": [-5.2, -1.5, 1.0, 2.8], "rev-vdW-DF2": [-4.1, -0.7, 1.7, 3.4], "optB88-vdW": [-4.4, -0.9, 1.5, 3.3], "HSE06-D3(BJ)": [-6.2, -2.3, 0.3, 2.3], "ωB97M-V": [-6.4, -2.5, 0.2, 2.1], "spread": [2.3, 1.8, 1.5, 1.3]}}, "log10_rate_per_site_per_second_if_it_were_the_only_reaction": {"r²SCAN+rVV10": [-5.2, -1.5, 1.0, 2.8], "rev-vdW-DF2": [-4.1, -0.7, 1.7, 3.4], "optB88-vdW": [-4.4, -0.9, 1.5, 3.3], "HSE06-D3(BJ)": [-6.2, -2.3, 0.3, 2.3], "ωB97M-V": [-6.4, -2.5, 0.2, 2.1], "spread": [2.3, 1.8, 1.5, 1.3]}}]}, "run_times": ["r²SCAN+rVV10 relaxation, with the learned potential PET-MAD choosing the steps, 3 runs (130 to 155 atoms): 59 to 134 s each on 16 vCPUs (AMD EPYC, Intel Xeon).", "r²SCAN+rVV10 single point, with a search for lower electronic states, 11 runs (130 to 155 atoms): 43 to 168 s each on 16 vCPUs (AMD EPYC, Intel Xeon).", "search for the step's paths with the learned potential PET-MAD and D3(BJ), 2 runs (155 atoms): 2,458 to 4,451 s each on 32 vCPUs (AMD EPYC, Intel Xeon).", "r²SCAN+rVV10 search for saddles and their ends in the DFT code, with the learned potential PET-MAD choosing the steps, 2 runs (155 atoms): 510 to 1,161 s each on 16 vCPUs (AMD EPYC).", "r²SCAN+rVV10 relaxation of a molecule in the DFT code, with the learned potential PET-MAD choosing the steps, 2 runs (5 to 25 atoms): 22 to 83 s each on 8 vCPUs (Intel Xeon).", "r²SCAN+rVV10 single point of a molecule in the DFT code, with a search for lower electronic states, 2 runs (5 to 25 atoms): 16 to 84 s each on 8 vCPUs (AMD EPYC, Intel Xeon).", "rev-vdW-DF2 single point of a molecule in the DFT code, with a search for lower electronic states, 2 runs (5 to 25 atoms): 9 to 49 s each on 8 vCPUs (AMD EPYC, Intel Xeon).", "optB88-vdW single point of a molecule in the DFT code, with a search for lower electronic states, 2 runs (5 to 25 atoms): 37 to 54 s each on 8 vCPUs (AMD EPYC, Intel Xeon).", "HSE06-D3(BJ) single point of a molecule in the DFT code, with a search for lower electronic states (25 atoms): 54 s on 16 vCPUs (AMD EPYC).", "ωB97M-V single point of a molecule in the DFT code, with a search for lower electronic states (25 atoms): 66 s on 16 vCPUs (AMD EPYC).", "rev-vdW-DF2 single point, with a search for lower electronic states (155 atoms): 36 s on 16 vCPUs (AMD EPYC).", "optB88-vdW single point, with a search for lower electronic states (155 atoms): 85 s on 16 vCPUs (AMD EPYC).", "HSE06-D3(BJ) single point, with a search for lower electronic states (155 atoms): 173 s on 16 vCPUs (AMD EPYC).", "ωB97M-V single point, with a search for lower electronic states (155 atoms): 395 s on 16 vCPUs (AMD EPYC).", "rev-vdW-DF2 single points on 3 structures in the DFT code, with a search for lower electronic states, 2 runs (155 atoms): 117 to 144 s each on 16 vCPUs (AMD EPYC).", "optB88-vdW single points on 3 structures in the DFT code, with a search for lower electronic states, 2 runs (155 atoms): 147 to 424 s each on 16 vCPUs (AMD EPYC).", "HSE06-D3(BJ) single points on 3 structures in the DFT code, with a search for lower electronic states, 2 runs (155 atoms): 433 to 477 s each on 16 vCPUs (AMD EPYC).", "ωB97M-V single points on 3 structures in the DFT code, with a search for lower electronic states, 2 runs (155 atoms): 1,424 to 1,459 s each on 16 vCPUs (AMD EPYC).", "HSE06-D3(BJ) single point of a molecule in the DFT code, with a search for lower electronic states (5 atoms): 41 s on 8 vCPUs (AMD EPYC).", "ωB97M-V single point of a molecule in the DFT code, with a search for lower electronic states (5 atoms): 82 s on 8 vCPUs (AMD EPYC).", "r²SCAN+rVV10 force constants by finite differences in the DFT code, 9 runs (130 to 155 atoms): 53 to 925 s each on 16 vCPUs (AMD EPYC).", "r²SCAN+rVV10 force constants by finite differences in the DFT code (25 atoms): 2,420 s on 8 vCPUs (Intel Xeon)."]}